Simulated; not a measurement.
{"formula": "SrLaAgTeSe2", "space_group": "Cmcm", "property": "electronic permittivity and Born charges", "method": {"name": "HSE06 perturbation theory, with the ions held, on the structure from r²SCAN+rVV10", "program": "dft", "known_error": "In our tests of HSE06 on 19 crystals without moments, the electronic permittivity was typically 2% from the measured one, and at worst 35% too low."}, "notes": ["The indices and the reflectance, at normal incidence, hold well below the gap and above the vibrations, and the polarisability is by Clausius and Mossotti's relation. A single permittivity is a mean over directions, and the single index and the reflectance follow from the mean electronic permittivity. The principal indices are listed lowest first, and the birefringence is their spread.", "Tensors have x along a and y in the plane of a and b, and a Born tensor is that of the atom at its site's listed position, with a row for each direction of the field.", "The structure's stability wasn't tested in HSE06.", "The values leave out spin–orbit coupling.", "The remaining notes are on the crystal's structure and ground state.", "r²SCAN+rVV10 puts Cu's and Ag's filled d levels too high, so such a compound's gap is typically 0.6 to 1.1 eV too narrow, and can close.", "With spin–orbit coupling a gap in r²SCAN+rVV10 is usually too narrow, so it needn't be nearer the real one than the gap without."], "caution": "Some of these results are doubtful; see the notes after them.", "values": {"electronic_permittivity": 6.3, "refractive_index": 2.51, "principal_refractive_indices": [2.415, 2.544, 2.572], "birefringence": 0.157, "reflectance_below_the_gap": 0.185, "electronic_polarisability_Å3_per_formula_unit": 27.3, "electronic_permittivity_tensor": [[6.61, 0, 0], [0, 5.83, 0], [0, 0, 6.47]], "born_charges_e": [{"site": "Ag", "mean": 0.52, "tensor": [[0.52, 0, 0], [0, 0.6, 0], [0, 0, 0.46]]}, {"site": "Sr", "mean": 2.81, "tensor": [[2.86, 0, 0], [0, 3.34, 0], [0, 0, 2.21]]}, {"site": "La", "mean": 3.78, "tensor": [[4.49, 0, 0], [0, 2.36, 0.02], [0, -0.35, 4.49]]}, {"site": "Te", "mean": -2.26, "tensor": [[-1.98, 0, 0], [0, -2.07, 0], [0, 0, -2.71]]}, {"site": "Se", "mean": -2.43, "tensor": [[-2.95, 0, 0], [0, -2.12, 0.37], [0, 0.54, -2.22]]}]}, "structure": {"cell": {"a": 4.311, "b": 14.296, "c": 11.625}, "sites": [["Ag", "4c", 0, 0.4795, 0.25], ["Sr", "4c", 0, 0.7777, 0.25], ["La", "4a", 0, 0, 0], ["Te", "4c", 0, 0.1026, 0.25], ["Se", "8f", 0, 0.3639, 0.0729]], "relaxed_in": "r²SCAN+rVV10", "starting_structure": "a calculated one from the Open Quantum Materials Database"}, "ground_state": {"method": "r²SCAN+rVV10", "program": "dft", "energy_above_hull_meV_per_atom": 76, "magnetic_order": "none"}, "notes_on_the_results": {"notes": ["Those differ slightly, which adds to the error of any difference between the runs, and can by itself fail a check.", "The field's first k-mesh was too coarse, so HSE06's response is from a finer one."]}, "run_times": {"this_property": ["HSE06 single point (12 atoms, 12 k-points): 11 s on 16 vCPUs (AMD EPYC).", "HSE06 DFPT permittivity and Born charges with their ground state (12 atoms, 12 k-points): 29 min on 16 vCPUs (Intel Xeon).", "r²SCAN DFPT permittivity and Born charges with their ground state (12 atoms, 12 k-points): 2.8 min on 4 vCPUs (AMD EPYC).", "r²SCAN DFPT permittivity and Born charges with their ground state (12 atoms, 81 k-points, further k-points of its own for the field's response): 59 s on 16 vCPUs (Intel Xeon).", "HSE06 DFPT permittivity and Born charges with their ground state (12 atoms, 81 k-points, further k-points of its own for the field's response): 18 min on 32 vCPUs (Intel Xeon).", "Together these used 18 vCPU-hours."]}}